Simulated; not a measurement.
{"formula": "ZnRuTaO6", "space_group": "P4_2nm", "property": "altermagnetism and spin splitting", "method": {"name": "r²SCAN", "program": "dft", "known_error": "Its classing of a given order agreed with a second analysis for all 137 antiferromagnets in our tests, so it is as sure as the calculated order and structure."}, "notes": ["The values leave out spin–orbit coupling.", "The remaining notes are on the crystal's structure and ground state.", "The magnetic orders were compared without spin–orbit coupling, which is strong on Ru, and can change which is lowest.", "r²SCAN can choose the wrong magnetic order, or give one to a crystal that really has none."], "caution": "The crystal's structure or ground state is in some doubt; see the notes after the results.", "values": {"is_altermagnet": false, "largest_spin_moment_within_a_sphere_μB": 1.53, "best_other_order_less_best_altermagnet_meV_per_magnetic_atom": -32}, "structure": {"cell": {"a": 4.683, "c": 9.098}, "sites": [["Zn", "2a", 0, 0, 0], ["Ru", "2a", 0, 0, 0.3326], ["Ta", "2a", 0, 0, 0.6694], ["O", "4c", 0.189, 0.189, 0.4976], ["O", "4c", 0.2, 0.2, 0.1774], ["O", "4c", 0.2069, 0.2069, 0.8237]], "relaxed_in": "r²SCAN", "starting_structure": "a calculated one from the Alexandria database"}, "ground_state": {"method": "r²SCAN", "program": "dft", "energy_above_hull_meV_per_atom": 33, "magnetic_order": "antiferromagnetic"}, "notes_on_the_results": {"notes": ["In the calculated order, spins are opposed in all of the Ru–Ru pairs at 4.68 Å and in half at 5.63 Å. The real crystal's pattern can be another.", "It isn't an altermagnet, since a translation takes one spin's atoms to the other's, which makes the two spins' bands the same at every k-point. Of the orders that were searched, the best altermagnet lies 32 meV per Ru higher. That compares the best order of each sort on the structure and k-points of the search's rougher runs, and so leaves out what each gains by relaxing.", "The remaining notes are on the crystal's structure and ground state.", "Without a U, the gap in r²SCAN of a compound with moments on an open d shell can be several times too narrow."]}}